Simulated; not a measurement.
{"formula": "CuScSnS3", "space_group": "Cmc2_1", "property": "band gap under pressure", "method": {"name": "r²SCAN, from cells of slightly less and more volume with the shape and atoms relaxed, at 0 K", "program": "dft", "known_error": "In our tests of r²SCAN on nine mostly stiff crystals without moments, the gap's dE/d ln V was on average 1.0 eV from the measured one and its dE/dP 7 meV per GPa, though a soft crystal's error per GPa can be many times that."}, "notes": ["The slopes leave out spin–orbit coupling, which can change them.", "The remaining notes are on the crystal's structure and ground state.", "r²SCAN puts Cu's and Ag's filled d levels too high, so such a compound's gap is typically 0.6 to 1.1 eV too narrow, and can close."], "caution": "Some of these results are doubtful; see the notes after them.", "structure": {"cell": {"a": 3.803, "b": 13.062, "c": 9.856}, "sites": [["Cu", "4a", 0, 0.0407, 0], ["Sc", "4a", 0, 0.496, 0.2575], ["Sn", "4a", 0, 0.2287, 0.4345], ["S", "4a", 0, 0.1232, 0.2066], ["S", "4a", 0, 0.1411, 0.812], ["S", "4a", 0, 0.4361, 0.0056]], "relaxed_in": "r²SCAN", "starting_structure": "a calculated one, made by putting other elements into a structure from the Materials Project or the Crystallography Open Database and relaxing it with the learned potential PET-OMat"}, "values": {"gap_slope_with_pressure_meV_per_GPa": null, "gap_slope_with_log_volume_eV": null, "least_direct_gap_slope_with_log_volume_eV": -0.33, "hydrostatic_bulk_modulus_GPa": 44.4}, "ground_state": {"method": "r²SCAN", "program": "dft", "energy_above_hull_meV_per_atom": 31, "band_gap_eV": 1.3, "band_gap_with_spin_orbit_eV": 1.3, "magnetic_order": "none"}, "notes_on_the_results": {"notes": ["With 2% less and more volume (steps of 0.02 in ln V), and the shape and atoms relaxed, the pressure changes by +0.93 and −0.85 GPa, which is a bulk modulus of 44.4 GPa. Each 1% of volume changes a by 0.21%, b by 0.44% and c by 0.35%.", "The r²SCAN gap changes by −35 meV when squeezed and by +24 meV when stretched. Those make no single slope, as the top of the valence bands moves to another k-point when stretched. The squeezed side alone gives a dE/d ln V of 1.74 eV and the stretched side 1.19, and neither counts as a result.", "The least direct gap changes by +8 meV when squeezed and by −5 meV when stretched, so its dE/d ln V is −0.33 eV and its dE/dP is 7.3 meV per GPa.", "A slope of under 1 eV in the volume is within the method's error, so even its sign is unsure."]}, "run_times": {"this_property": ["r²SCAN relaxation in a fixed cell, 6 runs (12 atoms, 160 k-points): from 15 s (3 steps) to 28 s (6 steps) on 16 vCPUs (AMD EPYC), summing to 2.1 min.", "r²SCAN single point with band energies, 3 runs (12 atoms, 48 k-points, bands at 30 k-points): 15 to 16 s each on 4 vCPUs (AMD EPYC), summing to 47 s.", "Together these used 37 vCPU-minutes."]}}